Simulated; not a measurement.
{"material": "amorphous SiO₂/largely crystalline HfO₂ with an oxide layer of 75% Pa and 25% Ga", "family": "dipole layers between amorphous silica and largely crystalline hafnia", "design": {"dopant": "Pa", "codopant": "Ga", "share": 25}, "added_cations_1e14_per_cm2": {"Ga": 1.81, "Pa": 5.44}, "method": "Learned potentials made this structure. NEP89 quenched the two films, and PET-MAD relaxed them, and then, with every mass set to 25 u, melted the middle of the stack at 5000 K, held it at 3200 K for 4.5 ps, cooled it to 1400 K in 9 ps and then to 100 K, and relaxed it. r²SCAN at 500 eV (PAW, Γ point, dipole correction) then relaxed it for up to 12 steps, towards 0.12 eV/Å. Atoms tagged 0 stayed where the potentials put them, and those tagged 2 moved as one body. The undoped stacks' and crystalline oxides' values were calculated beforehand in the DFT code, with the same PAW files. A threshold shift is the vacuum step of a blank, which is the same stack with a layer of HfO₂, less this stack's.", "check_against_measurements": "This method missed its check: for six elements, differences between mean shifts were 0.32 V off, where 0.25 was allowed and predicting no change gives 0.44. That supports a large change's direction, and not its size. The other quantities are unchecked. No measured shift was compared for Ga. No measured shift was compared for Pa.", "limits": "There is no silicon channel, gate metal or fixed charge, and the layer was put at the interface by hand. The potentials have no explicit long-range electrostatics. PET-MAD's energies favour large dipoles more than r²SCAN's do, so it probably exaggerates differences between layers. The slab's free faces can set its gap. The melt's height is fixed by an assumed volume for each oxide, which the added thickness mostly repeats.", "note": "This is one small glass. Its step scatters from glass to glass by 0.6 to 1.2 V, depending on the layer, so only the mean of many is a prediction. A state's shares are as the DFT code divides it among the atoms, and another division would give other shares.", "zero_of_the_shifts": "The blank only adds HfO₂ to HfO₂, which should shift nothing, yet its vacuum step lies 0.26 ± 0.05 V from that of the stack with no layer, for an unknown cause. So the zero of these shifts is unsure by about that much, and those from the blank were mostly more negative than the measured ones. This layer's mean shift is negative from the blank and positive from the stack with no layer, so the calculation doesn't show which way it moves a threshold.", "threshold_shift_of_all_cells_V": {"mean": -0.136, "standard_error": 0.065, "cells": 128, "mean_from_the_stack_with_no_layer": 0.129}, "r2SCAN": {"vacuum_step_hafnia_less_silica_eV": -1.81, "slab_gap_eV": 2.549, "highest_filled_state_shares": {"O": 0.92, "Si": 0.01, "Hf": 0.0, "Pa": 0.02, "Ga": 0.05}, "lowest_empty_state_shares": {"O": 0.08, "Si": 0.0, "Hf": 0.0, "Pa": 0.91, "Ga": 0.0}, "threshold_shift_V": 0.02, "largest_force_left_eV_per_angstrom": 0.103, "dopants": {"Ga": {"effective_coordination_number": 3.87, "oxygen_bond_angstrom": 1.838, "share_of_its_oxygens_on_Si": 0.29, "share_of_its_oxygens_on_Hf": 0.14}, "Pa": {"effective_coordination_number": 4.97, "oxygen_bond_angstrom": 2.16, "share_of_its_oxygens_on_Si": 0.32, "share_of_its_oxygens_on_Hf": 0.48}}, "Si_O_Si_bridges": 42, "oxygens_on_one_Si": 12, "O_O_bonds": 0}, "structure_from_the_learned_potentials": {"cell_angstrom": [10.5, 10.5, 30.0], "elements": "O O Si O Si O Si O O O O Si O Si O O Si O O O O O O Si O O O O Si O O O Si Si Si O O Si O O Si O Si O O Si Si O O Si O Si Si O Si Si O O O O O O O O O O O Si O O Si Si Hf O O Hf O Hf Hf O O O O O O Hf O Hf O O O O O Hf Hf O Hf Hf O O Hf Hf O O Hf Hf Hf O O Hf O Hf O O O O O O Hf Hf O O O Hf O Hf O O O O O O O O O O O O Hf O O O Hf Hf O O O O O Pa O O O O Pa O O Pa Pa O Ga Pa O Ga O O O O Pa O", "tags": "11100011000100101010111111001111011110100100110001010000101110011011010122222211221222221121222212211121121121211122221212121121112111112112112111111111111111111111111111", "positions_angstrom": [[7.419, 2.914, 10.677], [0.324, 3.8, 14.175], [0.781, 7.601, 11.646], [10.055, 2.446, 9.278], [4.059, 4.326, 6.328], [10.076, 6.903, 8.12], [4.929, 6.344, 10.777], [9.119, 2.205, 12.754], [9.13, 8.247, 6.242], [6.52, 6.773, 8.083], [8.006, 0.011, 6.174], [4.228, 10.36, 12.349], [5.602, 4.932, 6.262], [1.937, 6.441, 6.02], [1.189, 7.718, 10.066], [5.473, 0.71, 6.911], [3.329, 7.472, 12.971], [7.048, 4.171, 8.315], [7.526, 6.635, 12.479], [9.766, 10.467, 8.026], [8.762, 0.687, 10.601], [5.47, 7.741, 10.108], [3.3, 9.021, 12.46], [3.375, 1.458, 9.835], [3.586, 5.716, 10.107], [6.621, 0.763, 15.311], [3.003, 5.303, 5.482], [2.064, 6.485, 7.646], [5.723, 8.36, 17.38], [8.548, 5.768, 16.792], [1.617, 4.043, 9.448], [5.973, 5.124, 10.609], [3.913, 1.186, 6.755], [8.48, 6.607, 11.169], [7.212, 4.315, 9.947], [1.817, 1.478, 10.297], [8.235, 9.943, 13.701], [9.46, 9.825, 6.536], [8.486, 5.237, 10.3], [7.665, 1.368, 8.368], [1.809, 9.397, 6.278], [8.073, 7.806, 10.112], [6.841, 5.403, 7.26], [6.835, 9.361, 8.287], [9.971, 6.696, 11.716], [0.875, 2.8, 10.164], [6.793, 7.977, 9.142], [0.389, 10.054, 5.753], [3.007, 0.001, 6.045], [6.778, 0.214, 13.769], [3.948, 2.685, 6.036], [3.21, 4.332, 9.36], [1.074, 7.456, 8.481], [0.328, 6.162, 5.716], [9.141, 1.09, 9.043], [9.542, 6.713, 6.594], [1.102, 5.82, 16.835], [3.537, 4.511, 7.809], [4.209, 0.368, 10.729], [6.821, 1.312, 12.563], [0.645, 3.265, 11.681], [3.166, 1.264, 8.2], [1.465, 8.93, 7.841], [3.958, 2.997, 9.977], [4.605, 6.681, 12.333], [2.218, 7.992, 5.516], [8.95, 9.84, 16.428], [8.043, 1.767, 11.628], [8.254, 5.712, 6.48], [0.916, 1.327, 13.694], [6.946, 0.243, 7.417], [0.136, 2.63, 13.072], [9.791, 8.866, 24.08], [2.787, 2.369, 22.511], [8.036, 4.773, 24.507], [8.039, 0.958, 22.992], [9.785, 2.371, 22.508], [4.538, 0.958, 22.995], [4.299, 5.308, 18.995], [2.624, 6.69, 18.945], [2.787, 7.616, 22.495], [1.039, 10.01, 24.512], [8.118, 6.328, 20.854], [8.042, 10.015, 24.513], [9.789, 5.089, 22.692], [6.289, 8.867, 24.084], [6.287, 10.343, 22.703], [1.04, 6.204, 22.975], [8.189, 3.716, 20.359], [4.883, 8.987, 20.52], [4.535, 10.014, 24.518], [1.066, 8.982, 20.66], [9.794, 7.617, 22.492], [2.789, 3.622, 24.093], [6.288, 3.625, 24.088], [8.036, 2.329, 24.464], [2.733, 2.628, 20.352], [9.787, 3.623, 24.09], [9.79, 10.343, 22.696], [1.972, 6.824, 12.394], [8.943, 7.86, 17.179], [8.257, 5.174, 18.819], [4.54, 2.327, 24.468], [4.494, 6.443, 20.807], [6.383, 7.412, 20.311], [1.039, 0.958, 22.99], [9.809, 2.517, 20.293], [0.88, 6.424, 20.876], [1.039, 7.568, 24.451], [9.715, 7.852, 20.373], [1.039, 4.767, 24.508], [1.049, 5.258, 19.207], [2.68, 4.08, 18.827], [9.184, 7.591, 15.029], [6.289, 5.09, 22.687], [8.041, 7.574, 24.446], [6.284, 2.369, 22.508], [2.79, 5.087, 22.694], [2.977, 8.126, 20.35], [8.039, 6.207, 22.973], [10.034, 4.008, 18.558], [4.54, 4.771, 24.509], [7.863, 1.213, 20.905], [2.788, 8.865, 24.083], [0.994, 1.149, 20.824], [6.333, 10.443, 20.207], [1.034, 2.324, 24.465], [2.621, 9.3, 18.633], [7.711, 8.972, 20.6], [9.808, 1.237, 18.716], [6.291, 7.62, 22.494], [0.4, 8.922, 12.552], [2.929, 3.503, 14.828], [3.315, 7.24, 14.57], [0.982, 3.682, 20.623], [4.38, 8.87, 16.604], [4.542, 7.574, 24.446], [2.588, 1.352, 18.784], [6.293, 2.933, 20.418], [2.789, 10.342, 22.699], [4.444, 3.742, 20.502], [4.76, 1.192, 20.878], [4.539, 6.206, 22.973], [0.956, 10.374, 19.182], [6.214, 9.745, 18.166], [9.955, 9.033, 18.675], [5.199, 7.289, 18.498], [5.718, 5.11, 14.973], [4.704, 2.616, 16.858], [7.263, 6.314, 14.59], [9.952, 6.547, 18.809], [9.615, 1.946, 15.817], [8.378, 4.584, 14.492], [3.963, 5.554, 16.936], [8.08, 1.248, 17.048], [6.323, 1.606, 18.869], [1.038, 8.713, 15.849], [2.587, 7.292, 16.553], [9.816, 4.107, 15.96], [7.951, 3.277, 17.314], [4.314, 4.133, 15.735], [10.145, 9.551, 14.442], [6.866, 7.9, 16.319], [2.629, 1.8, 14.367], [5.582, 9.783, 13.138], [2.81, 0.697, 15.888], [7.667, 7.294, 18.657], [3.757, 1.144, 13.148], [4.158, 0.737, 17.323], [6.27, 4.796, 19.136]]}, "structure_after_r2SCAN": {"cell_angstrom": [10.5, 10.5, 30.0], "elements": "O O Si O Si O Si O O O O Si O Si O O Si O O O O O O Si O O O O Si O O O Si Si Si O O Si O O Si O Si O O Si Si O O Si O Si Si O Si Si O O O O O O O O O O O Si O O Si Si Hf O O Hf O Hf Hf O O O O O O Hf O Hf O O O O O Hf Hf O Hf Hf O O Hf Hf O O Hf Hf Hf O O Hf O Hf O O O O O O Hf Hf O O O Hf O Hf O O O O O O O O O O O O Hf O O O Hf Hf O O O O O Pa O O O O Pa O O Pa Pa O Ga Pa O Ga O O O O Pa O", "tags": "11100011000100101010111111001111011110100100110001010000101110011011010122222211221222221121222212211121121121211122221212121121112111112112112111111111111111111111111111", "positions_angstrom": [[7.441, 2.928, 10.601], [0.26, 3.803, 14.133], [0.772, 7.552, 11.612], [10.055, 2.446, 9.278], [4.059, 4.326, 6.328], [10.076, 6.903, 8.12], [4.953, 6.322, 10.763], [8.946, 2.258, 12.754], [9.13, 8.247, 6.242], [6.52, 6.773, 8.083], [8.006, 0.011, 6.174], [4.134, 10.264, 12.169], [5.602, 4.932, 6.262], [1.937, 6.441, 6.02], [1.193, 7.719, 10.059], [5.473, 0.71, 6.911], [3.286, 7.416, 12.84], [7.048, 4.171, 8.315], [7.45, 6.73, 12.296], [9.766, 10.467, 8.026], [8.763, 0.682, 10.602], [5.506, 7.729, 10.14], [3.248, 8.896, 12.177], [3.361, 1.485, 9.807], [3.601, 5.741, 10.082], [6.461, 0.822, 15.052], [3.003, 5.303, 5.482], [2.064, 6.485, 7.646], [5.481, 8.506, 17.042], [8.25, 5.94, 16.466], [1.617, 4.075, 9.465], [5.972, 5.091, 10.606], [3.913, 1.186, 6.755], [8.492, 6.641, 11.063], [7.218, 4.331, 9.916], [1.82, 1.528, 10.323], [8.105, 9.987, 13.441], [9.46, 9.825, 6.536], [8.488, 5.265, 10.224], [7.665, 1.368, 8.368], [1.809, 9.397, 6.278], [8.136, 7.854, 10.027], [6.841, 5.403, 7.26], [6.835, 9.361, 8.287], [9.95, 6.671, 11.687], [0.859, 2.83, 10.153], [6.793, 7.977, 9.142], [0.389, 10.054, 5.753], [3.007, 0.001, 6.045], [6.634, 0.214, 13.544], [3.948, 2.685, 6.036], [3.212, 4.345, 9.358], [1.074, 7.456, 8.481], [0.328, 6.162, 5.716], [9.141, 1.09, 9.043], [9.542, 6.713, 6.594], [0.797, 5.85, 16.581], [3.537, 4.511, 7.809], [4.2, 0.338, 10.608], [6.657, 1.31, 12.352], [0.504, 3.301, 11.64], [3.166, 1.264, 8.2], [1.465, 8.93, 7.841], [3.956, 3.012, 9.975], [4.614, 6.615, 12.339], [2.218, 7.992, 5.516], [8.756, 9.993, 16.124], [7.972, 1.769, 11.556], [8.254, 5.712, 6.48], [0.742, 1.319, 13.544], [6.946, 0.243, 7.417], [-0.022, 2.668, 13.012], [9.48, 9.039, 23.728], [2.476, 2.541, 22.159], [7.725, 4.945, 24.154], [7.729, 1.131, 22.639], [9.474, 2.544, 22.156], [4.227, 1.131, 22.642], [3.996, 5.426, 18.674], [2.324, 6.843, 18.602], [2.477, 7.789, 22.142], [0.728, 10.183, 24.16], [7.8, 6.493, 20.495], [7.731, 10.188, 24.16], [9.478, 5.262, 22.34], [5.979, 9.04, 23.732], [5.977, 10.516, 22.35], [0.73, 6.377, 22.622], [7.873, 3.886, 20.028], [4.583, 9.153, 20.161], [4.225, 10.187, 24.165], [0.793, 9.157, 20.328], [9.483, 7.79, 22.14], [2.479, 3.795, 23.74], [5.978, 3.798, 23.736], [7.726, 2.502, 24.111], [2.4, 2.799, 20.027], [9.476, 3.796, 23.738], [9.48, 10.516, 22.344], [1.935, 6.704, 12.333], [8.697, 8.014, 16.885], [7.909, 5.316, 18.469], [4.229, 2.5, 24.116], [4.183, 6.614, 20.449], [6.079, 7.58, 19.953], [0.728, 1.13, 22.638], [9.491, 2.691, 19.978], [0.587, 6.606, 20.524], [0.728, 7.741, 24.098], [9.418, 8.007, 20.051], [0.728, 4.939, 24.156], [0.731, 5.415, 18.874], [2.36, 4.226, 18.524], [8.978, 7.745, 14.781], [5.978, 5.263, 22.334], [7.731, 7.747, 24.093], [5.973, 2.542, 22.155], [2.48, 5.26, 22.342], [2.695, 8.286, 20.02], [7.729, 6.38, 22.62], [9.726, 4.161, 18.239], [4.23, 4.944, 24.156], [7.565, 1.386, 20.566], [2.478, 9.038, 23.73], [0.676, 1.325, 20.497], [6.062, 10.597, 19.884], [0.724, 2.496, 24.113], [2.355, 9.472, 18.292], [7.418, 9.121, 20.266], [9.504, 1.388, 18.427], [5.98, 7.792, 22.141], [0.407, 8.872, 12.526], [2.951, 3.535, 14.316], [3.221, 7.356, 14.448], [0.658, 3.861, 20.302], [4.127, 9.079, 16.316], [4.232, 7.746, 24.093], [2.233, 1.509, 18.481], [5.985, 3.085, 20.074], [2.478, 10.514, 22.346], [4.134, 3.898, 20.176], [4.468, 1.355, 20.504], [4.228, 6.378, 22.621], [0.652, 10.541, 18.87], [5.988, 9.86, 17.86], [9.644, 9.196, 18.387], [4.873, 7.419, 18.115], [5.638, 5.089, 14.872], [4.392, 2.632, 16.583], [7.072, 6.389, 14.347], [9.626, 6.709, 18.476], [9.35, 2.103, 15.645], [8.342, 4.773, 14.22], [3.637, 5.595, 16.615], [7.796, 1.414, 16.77], [6.072, 1.736, 18.528], [0.759, 8.678, 15.752], [2.346, 7.39, 16.344], [9.631, 4.286, 15.787], [7.679, 3.466, 17.001], [4.151, 4.153, 15.462], [9.978, 9.646, 14.255], [6.59, 8.061, 15.942], [2.485, 1.821, 14.127], [5.484, 9.715, 12.967], [2.462, 0.8, 15.706], [7.328, 7.447, 18.293], [3.584, 0.964, 13.028], [3.809, 0.771, 17.141], [5.947, 4.914, 18.776]]}, "run_times": ["melt and quench of 2 cells with the learned potential PET-MAD, 64 runs (170 atoms): 2,707 to 6,638 s each on 4 vCPUs (AMD EPYC, Intel Xeon).", "r²SCAN relaxation, 128 runs (170 atoms): 291 to 1,567 s each on 16 vCPUs (AMD EPYC, Intel Xeon).", "HSE06 single point, 4 runs (170 atoms): 476 to 1,054 s each on 16 vCPUs (AMD EPYC, Intel Xeon)."]}